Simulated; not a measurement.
{"formula": "Li2MgSi", "space_group": "P-43m", "property": "orbital make-up of the electronic states", "method": {"name": "r²SCAN, with Löwdin's projections of the states", "program": "our DFT code", "known_error": "In our tests on 61 crystals, our DFT code and VASP agreed within 0.05 eV on a centre and 1 point on a share nine times in ten, but another choice of orbitals often changes a share by 10 to 60% of itself, and typically moves a centre by 0.1 eV, or by 0.3 for an early metal's d and 0.7 for a metal's p."}, "notes": ["Our DFT code projects the states on free atoms' orbitals, made orthogonal by Löwdin's method, and our own script averages over energy, so counts and shares are approximate.", "A shell's centre is the mean energy of the middle 80% of its filled states, over all its element's atoms, and its marks are the means around their 10% and 90% points. Its count includes its share of the bonds, so a formally empty shell has one too.", "Energies are from the valence-band top, and states are counted down to −17 eV. A shell may have gaps between its marks, so its centre is a mean and needn't be a level. Weight in a distant band can pull a mark far out, and the centre too.", "The shares of the highest filled and the lowest empty state are means over any states that are degenerate with them. Those within 0.3 eV can differ, since a flatter band nearby can outweigh that state.", "The remaining notes are on the crystal's structure and ground state.", "A real form can lie above another if it is made at high pressure or temperature. DFT can also misrank two forms, as r²SCAN puts rutile above anatase, and hcp Co above bcc."], "caution": "Some of these results are doubtful; see the notes after them.", "structure": {"cell": {"a": 6.348}, "sites": [["Li", "1a", 0, 0, 0], ["Li", "3d", 0.5, 0, 0], ["Li", "4e", 0.227, 0.227, 0.227], ["Mg", "1b", 0.5, 0.5, 0.5], ["Mg", "3c", 0, 0.5, 0.5], ["Si", "4e", 0.7526, 0.7526, 0.7526]], "relaxed_in": "r²SCAN", "starting_structure": "a calculated one from the Materials Project"}, "values": {"filled_shells": {"Si 3p": {"electrons_per_atom": 4.4, "centre_eV": -2.25, "lower_mark_eV": -4.1, "upper_mark_eV": -0.7}}, "shares_within_0.3_eV_of_the_valence_band_top_percent": {"Si 3p": 90, "the rest": 10}, "shares_within_0.3_eV_of_the_conduction_band_bottom_percent": {"Si 3p": 8, "the rest": 92}, "shares_of_the_highest_filled_state_percent": {"Si 3p": 95, "the rest": 5}, "shares_of_the_lowest_empty_state_percent": {"Si 3p": 21, "the rest": 79}}, "ground_state": {"method": "r²SCAN", "program": "our DFT code", "energy_above_hull_meV_per_atom": 7, "magnetic_order": "none"}, "notes_on_the_results": {"notes": ["The rest of the states lies in shells that aren't named, such as most elements' outer s, or in no orbital, as between the atoms. At the conduction-band bottom it is so large that the named shells are a poor description. Most metals' empty p shells aren't projected on, so their neighbours' counts and shares take in part of that weight.", "The remaining notes are on the crystal's structure and ground state.", "The crystal lies 7 meV per atom above another structure of this formula, one from our own calculations in space group P6_3mc.", "In r²SCAN, a gap as narrow as this crystal's is often half the real one, or less."]}, "run_times": {"this_property": ["Our DFT code, r²SCAN single point with density of states (16 atoms, 5×5×5 k-mesh, 9×9×9 k-mesh for the density of states): 8 s on 16 vCPUs (AMD EPYC)."]}}